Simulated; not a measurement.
{"guest": "Pt", "face": "Cu(110)", "about": "Pt in place of Cu, from the face inwards. That bears on whether it gathers at the face of a growing film of Cu, or is buried in it.", "method": "Plane-wave PAW DFT in VASP 6.6.1, with its usual datasets at 450 eV. rev-vdW-DF2 made the structures, from the proposals of the learned potential PET-MAD. RPBE, BEEF-vdW and r²SCAN+rVV10 are single points on those, with all lengths scaled to each one's own lattice. The face is an ideal one, in a small cell with no other defect, and energies are electronic unless they say otherwise. The slab is Cu54, 10.1 Å thick with its lowest 18 atoms held, in a cell of 0.55 nm² by 23.7 Å. Its k-mesh is 3×3 for structures and 7×7 for energies, which are extrapolated from a Gaussian smearing of 0.2 eV, and have a dipole correction. The slab's runs have no spin, and each state was tested for a magnet from one start in rev-vdW-DF2. Against rev-vdW-DF2's, lengths are +2.0% in RPBE, +1.6% in BEEF-vdW, -1.0% in r²SCAN+rVV10. The guest is counted from solid Pt, and the atom that it replaces from solid Cu.", "search": "One Cu atom was replaced in each of 4 of its planes. At each site, PET-MAD relaxed 32 starts up to 1.5 Å off the site, and DFT the lowest one or two that stayed within 2.4 Å of it and left the other atoms on theirs. Any structure in which whole planes of the film had slid was set aside, even if lower, since these values are for the unfaulted film. The guest may be lower between the atoms, on top of the face, or where a neighbour has filled the site, none of which is sought here, and nor is any barrier.", "known_errors": ["Our check against measurements, mostly quoted ones, had only lone atoms in pure metals, with no halogen and only two on a lattice site. It added the interstitials' zero-point energies. For the deepest H's energy against the enthalpy of solution in the bulk, in 14 cases (H), rev-vdW-DF2 was off by a mean 0.11 eV (24% of their mean size), and by 21% in the changes between them, which met our mark. The first figure is 42% in RPBE, 52% in BEEF-vdW and 23% in r²SCAN+rVV10. For the face's state against the deepest, beside the enthalpy of segregation, in 15 cases (C, S, Si and H), rev-vdW-DF2 was off by a mean 0.29 eV (23% of their mean size), and by 56% in the changes between them, which missed our mark. The first figure is 25% in RPBE, 25% in BEEF-vdW and 30% in r²SCAN+rVV10. Those on a lattice site were off by 0.70 eV (50%) and 0.75 eV (79%), against measurements that we had marked beforehand as weak.", "In random samples, the differences between a case's states and tops moved by a mean 0.01 eV (1% of their mean size) and at most 0.10 eV, in 174 cases, with two more k-points each way in rev-vdW-DF2. Lone atoms' formation energies then moved by a mean 0.01 eV (1% of their mean size) and at most 0.14 eV, in 171 cases. The Bader charges' grid wasn't tested.", "Our DFT code, a second code with its own datasets, differed on the energies between states and tops by a mean 0.02 eV (1% of their mean size) and at most 0.14 eV, in 122 cases, and in r²SCAN+rVV10 by a mean 0.02 eV (1% of their mean size) and at most 0.15 eV, in 122 cases. It didn't repeat the formation energies.", "On lattice sites, a larger slab moved those differences in rev-vdW-DF2 by a mean 0.11 eV (13% of their mean size) and at most 0.53 eV, in 18 cases, and the formation energies by a mean 0.09 eV (5% of their mean size) and at most 0.59 eV, in 20 cases.", "Between the atoms, a larger slab moved those differences in rev-vdW-DF2 by a mean 0.08 eV (4% of their mean size) and at most 0.37 eV, in 9 cases, and the formation energies by a mean 0.05 eV (4% of their mean size) and at most 0.20 eV, in 9 cases.", "With three times the starts, on the same potential, 1 of 119 states and 1 of 15 tops were new or over 0.05 eV lower."], "sites": [{"site_under_the_outermost_atoms_Å": 0.0, "the_guest_lies": "in the site", "formation_energy_eV": {"rev-vdW-DF2": -0.19, "RPBE": -0.33, "BEEF-vdW": -0.29, "r²SCAN+rVV10": -0.36, "range": "0.17 eV, 58% of their mean size", "signs": "agree"}, "energy_over_that_at_3.7_Å_eV": {"rev-vdW-DF2": 0.38, "RPBE": 0.3, "BEEF-vdW": 0.31, "r²SCAN+rVV10": 0.28, "range": "0.10 eV, 31% of their mean size", "signs": "agree"}, "in_rev-vdW-DF2": {"move_off_the_site_Å": 0.07, "height_over_the_clean_face's_outermost_atoms_Å": 0.07, "nearest_neighbours_Å": {"Cu": [2.55, 2.55, 2.55, 2.55, 2.56, 2.57, 2.57]}, "bader_charge_e": -0.56, "largest_move_of_a_film_atom_Å": 0.04, "it_and_its_neighbours_Å": "Pt 0.00 0.00 0.07; Cu 2.15 -0.61 -1.17; Cu -2.15 0.61 -1.16; Cu 1.29 1.82 -1.17; Cu -1.29 -1.82 -1.17; Cu 0.00 0.00 -2.49; Cu -0.85 2.42 0.04; Cu 0.85 -2.42 0.04"}}, {"site_under_the_outermost_atoms_Å": 1.2, "the_guest_lies": "in the site", "formation_energy_eV": {"rev-vdW-DF2": -0.59, "RPBE": -0.66, "BEEF-vdW": -0.61, "r²SCAN+rVV10": -0.71, "range": "0.12 eV, 19% of their mean size", "signs": "agree"}, "energy_over_that_at_3.7_Å_eV": {"rev-vdW-DF2": -0.01, "RPBE": -0.03, "BEEF-vdW": -0.01, "r²SCAN+rVV10": -0.06, "range": "0.05 eV, of values near zero", "signs": "too near zero to tell"}, "in_rev-vdW-DF2": {"move_off_the_site_Å": 0.08, "height_over_the_clean_face's_outermost_atoms_Å": -1.08, "nearest_neighbours_Å": {"Cu": [2.55, 2.55, 2.55, 2.55, 2.58, 2.58, 2.62, 2.62, 2.63, 2.63, 2.67]}, "bader_charge_e": -0.62, "largest_move_of_a_film_atom_Å": 0.1, "it_and_its_neighbours_Å": "Pt 0.00 0.00 -1.08; Cu -1.33 -1.85 0.06; Cu 1.33 1.85 0.06; Cu -2.21 0.60 0.05; Cu 2.21 -0.60 0.05; Cu 0.86 -2.43 -1.11; Cu -0.86 2.43 -1.11; Cu -1.28 -1.82 -2.47; Cu 1.28 1.82 -2.47; Cu -2.14 0.61 -2.47; Cu 2.14 -0.61 -2.47; Cu 0.00 0.00 -3.75"}}, {"site_under_the_outermost_atoms_Å": 2.5, "the_guest_lies": "in the site", "formation_energy_eV": {"rev-vdW-DF2": -0.4, "RPBE": -0.47, "BEEF-vdW": -0.44, "r²SCAN+rVV10": -0.46, "range": "0.07 eV, 16% of their mean size", "signs": "agree"}, "energy_over_that_at_3.7_Å_eV": {"rev-vdW-DF2": 0.18, "RPBE": 0.16, "BEEF-vdW": 0.16, "r²SCAN+rVV10": 0.19, "range": "0.03 eV, 17% of their mean size", "signs": "agree"}, "in_rev-vdW-DF2": {"move_off_the_site_Å": 0.03, "height_over_the_clean_face's_outermost_atoms_Å": -2.44, "nearest_neighbours_Å": {"Cu": [2.55, 2.59, 2.59, 2.59, 2.59, 2.59, 2.6, 2.6, 2.6, 2.6, 2.6, 2.6]}, "bader_charge_e": -0.62, "largest_move_of_a_film_atom_Å": 0.11, "it_and_its_neighbours_Å": "Pt 0.00 0.00 -2.44; Cu 0.00 0.00 0.11; Cu 0.86 -2.44 -2.46; Cu -0.86 2.44 -2.46; Cu 1.29 1.83 -3.75; Cu -1.29 -1.83 -3.75; Cu 2.16 -0.61 -3.74; Cu -2.16 0.61 -3.74; Cu 0.00 0.00 -5.04; Cu -1.29 -1.82 -1.10; Cu 1.28 1.82 -1.10; Cu 2.15 -0.61 -1.10; Cu -2.15 0.61 -1.10"}}, {"site_under_the_outermost_atoms_Å": 3.7, "the_guest_lies": "in the site", "formation_energy_eV": {"rev-vdW-DF2": -0.57, "RPBE": -0.63, "BEEF-vdW": -0.6, "r²SCAN+rVV10": -0.64, "range": "0.07 eV, 11% of their mean size", "signs": "agree"}, "in_rev-vdW-DF2": {"move_off_the_site_Å": 0.02, "height_over_the_clean_face's_outermost_atoms_Å": -3.72, "nearest_neighbours_Å": {"Cu": [2.58, 2.58, 2.59, 2.59, 2.59, 2.59, 2.59, 2.59, 2.59, 2.6, 2.6, 2.63]}, "bader_charge_e": -0.63, "largest_move_of_a_film_atom_Å": 0.07, "it_and_its_neighbours_Å": "Pt 0.00 0.00 -3.72; Cu 0.86 -2.44 -3.72; Cu -0.86 2.44 -3.72; Cu 1.30 1.83 -2.42; Cu -1.30 -1.83 -2.42; Cu -1.29 -1.83 -5.02; Cu 1.29 1.83 -5.02; Cu 2.16 -0.61 -2.42; Cu -2.16 0.61 -2.42; Cu 2.16 -0.61 -5.02; Cu -2.16 0.61 -5.02; Cu 0.00 0.00 -6.32; Cu 0.00 0.00 -1.09"}}], "doubts": ["Some of these results are doubtful; see the notes after them."], "notes_on_the_results": {"doubts": ["The state at 2.5 Å may be a magnet, as its test with spin gave no usable energy."]}, "run_times": ["rev-vdW-DF2 single points on a crystal at several volumes in VASP, 2 runs (1 atoms): 353 to 406 s each on 16 vCPUs (AMD EPYC, Intel Xeon).", "RPBE single points on a crystal at several volumes in VASP, 2 runs (1 atoms): 21 to 24 s each on 16 vCPUs (AMD EPYC).", "BEEF-vdW single points on a crystal at several volumes in VASP, 2 runs (1 atoms): 333 to 467 s each on 16 vCPUs (AMD EPYC).", "r²SCAN+rVV10 single points on a crystal at several volumes in VASP, 2 runs (1 atoms): 81 to 132 s each on 16 vCPUs (AMD EPYC).", "a search with the learned potential PET-MAD, 5 runs (54 atoms): 44 to 91 s each on 16 vCPUs (AMD EPYC, Intel Xeon).", "rev-vdW-DF2 relaxation of a slab in VASP, with the learned potential PET-MAD choosing the steps, 6 runs (54 atoms): 456 to 866 s each on 16 vCPUs (AMD EPYC).", "rev-vdW-DF2 single point on a slab in VASP, with Bader's charges by critic2, 5 runs (54 atoms): 969 to 1,443 s each on 16 vCPUs (AMD EPYC, Intel Xeon).", "RPBE, BEEF-vdW and r²SCAN+rVV10 single points on a slab in VASP, 5 runs (54 atoms): 4,785 to 7,464 s each on 16 vCPUs (AMD EPYC, Intel Xeon).", "rev-vdW-DF2 test for spin in VASP, 5 runs (54 atoms): 899 to 1,685 s each on 16 vCPUs (AMD EPYC, Intel Xeon)."]}